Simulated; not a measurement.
{"formula": "YIrIn4", "space_group": "Pmma", "property": "optical response and colour of a metal", "method": {"name": "r²SCAN", "program": "dft", "known_error": "In our tests on 21 metals, its reflectance near 633 nm missed the measured one by 4 percentage points in the median, but by 19 to 28 in copper, TiN and AuAl₂, and in an earlier test by 38 in VN."}, "notes": ["The spectrum is that of independent particles, without local fields or spin–orbit coupling. The free electrons' damping isn't calculated, but taken as 0.1 eV. The transitions between bands are smeared by 0.1 eV, and their lifetimes, which would smooth peaks and dips, are left out.", "A reflectance is a flat surface's at normal incidence, and the colour is that of its mirror reflection in daylight. They and ε are means over polarisations. The film is free-standing and has that mean ε, and the sunlight is AM1.5G. The sphere is far smaller than the wavelength, and a value for a range is a mean over photon energy.", "The lowest plasmon is taken as the first energy at which ε₁ rises through zero with an ε₂ under 2, or under 5 if that zero is sharp. The strongest peak of energy loss can lie far higher. Over 8 eV ε₁ often grazes zero, so the plasmon can be many eV wide, and another zero could have counted. Its energy hasn't been tested against measurement."], "structure": {"cell": {"a": 8.537, "b": 4.331, "c": 7.34}, "sites": [["Y", "2e", 0.25, 0, 0.3962], ["Ir", "2e", 0.25, 0, 0.7928], ["In", "2a", 0, 0, 0], ["In", "2f", 0.25, 0.5, 0.0651], ["In", "4j", 0.0634, 0.5, 0.6816]], "relaxed_in": "r²SCAN", "starting_structure": "a calculated one from the Alexandria database"}, "values": {"unscreened_plasma_energy_of_free_electrons_eV": 2.27, "polarisation_of_plasmon_and_onset": "none, as they are those of the mean ε", "lowest_plasmon_eV": 12.69, "interband_onset_eV": null, "reflectance_percent": {"450 nm": 58, "550 nm": 62, "633 nm": 62, "650 nm": 62}, "permittivity_at_633_nm": {"ε1": -0.67, "ε2": 33}, "interband_ε2": {"0.5 eV": 30, "0.75 eV": 30, "1 eV": 32, "1.25 eV": 42, "1.5 eV": 40, "2 eV": 32, "3 eV": 15, "5 eV": 7.8}, "plasmonic_quality_−ε1/ε2_at_633_nm": 0.02, "colour_CIELAB": {"L*": 83, "a*": -2, "b*": 4, "C*": 4}, "sunlight_absorbed_by_an_opaque_piece_percent": 40, "daylight_through_a_10_nm_film_percent": 15, "width_of_hyperbolic_range_eV": 0.0, "absorption_of_a_small_sphere_in_water_um2_per_um3": {"400 to 700 nm": 13, "700 to 1350 nm": 2.8}, "mean_interband_ε2_from_800_to_2500_nm": 35}, "ground_state": {"method": "r²SCAN", "program": "dft", "energy_above_hull_meV_per_atom": 72, "magnetic_order": "none"}, "notes_on_the_results": {"notes": ["The free electrons' plasma energy is 2.27 eV (2.3 along a, 2.3 along b and 2.2 along c). The mean ε₁ first rises through zero at 0.32 eV, but with an ε₂ of 46 that is too damped to count as a plasmon. The lowest zero that is sharp, or has little loss, is the plasmon at 12.69 eV.", "Up to 8 eV, the mean ε₂ of the transitions between bands has a local peak of 43 at 1.4 eV. It is already over 1 at 0.3 eV, the lowest energy that is looked at, so no onset is given. A clear window, in which it stays under 1 just above the plasmon, is looked for only where the plasmon lies under 5 eV.", "At 633 nm, by axis, ε is −1.1 + 37i along a, 1.9 + 30i along b and −2.9 + 33i along c. Depending on the polarisation, it reflects 64% along a, 59% along b and 63% along c, a contrast of 5 points.", "The absorption of a small sphere of it in water has no strong, clear peak between 0.5 and 5 eV, but rises to 68 μm² per μm³ by 5 eV. The sphere's plasmon needs ε₁ near −3.5 and a small ε₂.", "From 1.76 eV to 2.33 eV, ε₁ is negative for one polarisation and positive for another, and that is the widest of several such stretches. But to count as hyperbolic it has to be larger in size than ε₂ in both, and no such range is 0.05 eV wide. Within that stretch it comes nearest at 2.20 eV, where ε is −9.9 + 32i along a, 2.3 + 25i along b and −4.7 + 30i along c."]}, "run_times": {"this_property": ["r²SCAN single point with independent-particle optics (12 atoms, 224 k-points, 112-point k-mesh for the optics, 179 bands, k·p interpolation between the k-points): 3.7 min on 4 vCPUs (Intel Xeon)."]}}